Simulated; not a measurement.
{"step": "Si–H → bare Si + H on a nearby anion, in a cell of charge +1", "site": "a dangling bond on Si, backed by three N", "place": "2.0 Å into the amorphous Si₃N₄ from interface 1, Si₃N₄ under SiO₂", "stack": "SiO₂ on Si₃N₄", "series": ["H that leaves one passivated site, to end on a nearby anion (at H95, a dangling bond on Si, backed by three N) in a stack of SiO₂ on Si₃N₄, by the charge", "the step X–H → bare X + H on a nearby anion, in a cell of charge +1 (X is the site's own atom), at the dangling bonds in a stack of SiO₂ on Si₃N₄"], "model": "The clean cell has 264 atoms and is 11.3 × 11.3 Å in the plane. It repeats 14 Å of amorphous Si₃N₄ and 12 Å of amorphous SiO₂, with no vacuum. The two glasses are one small, fully bonded network, of about 2.8 g/cm³ in the nitride and 2.3 in the oxide. 7% of the nitride's atoms are H, which its band edges and permittivity leave out. The cell is one of 48 networks that were annealed by switching bonds under a model of springs, with 11 H atoms on chosen sorts of site. The learned potential PET-MAD relaxed the lowest, and r²SCAN chose among eight for a low energy, a clean gap and a usual density. The cell was aged until 47 anneals and pushes with PET-MAD proposed nothing that r²SCAN put 0.01 eV lower. r²SCAN then relaxed its atoms and its period. A real interface has many local structures, and this is only one.", "method": "Plane-wave PAW DFT in our DFT code, with waves that fade out about a cutoff of 510 eV and end at 561, the one k-point (¼, ¼, ¼) and 0.01 eV of Gaussian smearing. A model of springs sketched routes for this step, with its possible partners and the sides from which they meet. A learned potential followed those, and proposed 4 routes. The meta-GGA r²SCAN took a single point at each one's top, and relaxed the ends of the lowest 2, with all atoms free in a fixed lattice. It ran a climbing-image nudged elastic band of five inner images on 1 of them. The screened hybrid HSE06 then relaxed that route's ends and band again. The values in the double range-separated hybrid HISS are single points on HSE06's structures. A charge's periodic images are removed by this study's own solution of Komsa and Pasquarello's model for layered dielectrics. A band edge is the bulk's in the same functional, lined up by the potential in its layer. Every functional's start, top and end were solved with a search for lower electronic states. This is one step at one site of one model, and another mechanism can be lower. The energies have no vibrations, tunnelling or temperature.", "known_errors": "Against 10 measured activation energies of H₂'s reaction with dangling bonds and of the H's loss, with zero-point terms, HSE06 was 0.35 eV off on average (16% of their size). That missed our marks, but beat predicting no change between like cases. The others' mean misses were: HISS 0.36 eV (17%), r²SCAN 0.39 eV (18%). At the Si and Ge of a channel, its barriers counted from H₂ in the gas were on average 0.33 eV too low (21%), and its energies to free an H atom 0.48 eV too high (18%). Some of the measured barriers count from H₂ dissolved in the oxide, which could move that first error by 0.1 eV (6%) either way. Those are all in Si, SiGe, SiC or SiO₂, and no other material's, passivant's or step's energy was checked. This stack's HSE06 barrier for holes from amorphous Si₃N₄ into amorphous SiO₂, as a mean over its interfaces, is 0.28 eV (11%) under one laboratory's measurement. At the nitride's K centre (a dangling bond on Si with three N behind it), HSE06 had the neutral's spin on that Si, as measured, at 6 of 6 sites, and the measured negative U at 2 of 6 sites (with no value at 1). The mean of its two levels was 1.22 eV too low (27% of the gap). This is no independent check. In 162 cases drawn at random, a wider search from another seed found a top over 0.1 eV lower in r²SCAN for 11, by up to 1.05 eV (65% of its barrier). In 124 cases, VASP's r²SCAN barrier on the same structures differed by 0.01 eV on average (0.9%).", "notes": ["In HSE06 an atom over 5 Å away moves by over 0.4 Å between the ends, so the energies may include a change in the stack itself.", "In HSE06 and HISS the start has spin or a change of bonds elsewhere in the stack. Its energy then depends on this thin cell, so no barrier or reaction energy uses it.", "In r²SCAN the start has a hole in the stack's own bands, or on atoms further from the site. Its energy then may depend on this thin cell, so no barrier or reaction energy uses it."], "conventions": "The reaction energy is the end's less the start's. Each is this route's own local minimum, with the reactants or the products side by side, and their lowest form can lie well under it. Atoms keep their numbers in the clean stack, but for added ones and the site's own H, which follow those, and z runs across the layers. Each near atom is given in one periodic image, so a bond may cross the cell's edge. An IAO charge is an atom's charge in our DFT code's intrinsic atomic orbitals. This thin cell's gap is wider than the bulk's, so it can hold a carrier on atoms that it would leave in a thick layer.", "bonds_in_HSE06": {"broken": ["Si94–H265"], "formed": ["O196–H265"]}, "reverse_barrier_eV": {"HSE06": 0.73, "HISS": 0.96, "r²SCAN": 0.47}, "eV over the neutral passivated site alone and a hole at the valence edge of amorphous Si₃N₄": {"top": {"HSE06": 1.96, "HISS": 1.82, "r²SCAN": 2.33}, "end": {"HSE06": 1.23, "HISS": 0.86, "r²SCAN": 1.86}}, "paths": {"HSE06": {"distance_along_it_angstrom": [0.0, 0.39, 0.88, 1.34, 1.72, 2.18, 2.59], "uncorrected_energy_eV": [0.0, 0.02, 0.21, 0.82, 2.0, 1.41, 1.27], "lengths_angstrom": {"Si94–H265": [1.47, 1.47, 1.46, 1.47, 1.72, 2.12, 2.34], "O196–H265": [2.59, 2.55, 2.27, 1.91, 1.53, 1.03, 0.99]}}, "r²SCAN": {"distance_along_it_angstrom": [0.0, 0.38, 0.87, 1.31, 1.7, 2.0, 2.34], "uncorrected_energy_eV": [0.0, 0.03, 0.27, 0.95, 2.02, 1.6, 1.52], "lengths_angstrom": {"Si94–H265": [1.47, 1.47, 1.46, 1.51, 1.84, 2.15, 2.32], "O196–H265": [2.58, 2.51, 2.17, 1.77, 1.32, 1.03, 1.0]}}}, "hydrogen's_vibrations_in_r²SCAN": {"moving_atoms_with_all_others_held": ["H265"], "harmonic_modes_per_cm": {"start": [760, 870, 2252], "top": ["1883i", 898, 1168], "end": [551, 1086, 2984]}, "zero_point_energy_to_add_eV": {"barrier": {"H": -0.113, "D": -0.08}, "reverse_barrier": {"H": -0.158, "D": -0.112}, "reaction_energy": {"H": 0.046, "D": 0.032}}}, "rates": {"about": "Estimates as (kT/h) exp(−barrier/kT), with any zero-point term above, and with no entropy or tunnelling. They are for atoms that already lie as at that end, so the supply of a reactant isn't in them. A barrier under 0.15 eV has none, nor has a path with no top between its ends, or an end that is held or that lies over a dip. The isotope ratio is from the harmonic partition functions of the modes above. An error of 0.1 eV is a factor of 18 at 125 °C, and of 6 at 400 °C.", "reverse at 125 °C": {"log10_per_second": {"HSE06": 5.7, "HISS": 2.8, "r²SCAN": 9.0}, "spread_in_decades": 6.2, "rate_over_that_with_D_for_every_moving_H": 4.2}, "reverse at 400 °C": {"log10_per_second": {"HSE06": 8.9, "HISS": 7.1, "r²SCAN": 10.8}, "spread_in_decades": 3.7, "rate_over_that_with_D_for_every_moving_H": 2.4}}, "electrons_in_HSE06": {"gap of amorphous Si₃N₄, eV": 4.44, "start": {"iao_charges": {"H265": -0.14, "Si94": 1.28, "O196": -0.92}, "hirshfeld_spins": {"N1": 0.42, "N84": 0.27, "N26": 0.08}}, "top": {"iao_charges": {"H265": 0.12, "Si94": 1.28, "O196": -0.81}, "hirshfeld_spins": {"Si94": 0.2, "H265": 0.2, "N82": 0.19, "O196": 0.14}, "localised orbitals over the valence edge of amorphous Si₃N₄": [{"eV": -0.29, "spin": "down", "filling": 0.0, "largest_shares": {"H265": 0.3, "N82": 0.16, "Si94": 0.12, "O196": 0.11}}]}, "end": {"iao_charges": {"H265": 0.38, "Si94": 1.11, "O196": -0.74}, "hirshfeld_spins": {"Si94": 0.56}, "localised orbitals over the valence edge of amorphous Si₃N₄": [{"eV": -0.63, "spin": "up", "filling": 1.0, "largest_shares": {"Si94": 0.26, "H265": 0.11, "N82": 0.07, "N33": 0.06}}, {"eV": 2.17, "spin": "down", "filling": 0.0, "largest_shares": {"Si94": 0.41, "H265": 0.21}}]}}, "ends_in_HSE06": {"start": [{"atom": "H265", "bonds_angstrom": {"Si94": 1.469}}, {"atom": "Si94", "bonds_angstrom": {"H265": 1.469, "N82": 1.708, "N28": 1.718, "N33": 1.759}, "bond_angles_degrees": [97.5, 108.2, 109.8, 112.3, 113.7, 114.2]}, {"atom": "O196", "bonds_angstrom": {"Si106": 1.642, "Si125": 1.657}, "bond_angles_degrees": [114.9]}], "end": [{"atom": "H265", "bonds_angstrom": {"O196": 0.987}}, {"atom": "Si94", "bonds_angstrom": {"N28": 1.702, "N82": 1.718, "N33": 1.738}, "bond_angles_degrees": [100.0, 110.8, 114.5]}, {"atom": "O196", "bonds_angstrom": {"H265": 0.987, "Si106": 1.774, "Si125": 1.787}, "bond_angles_degrees": [114.1, 116.7, 121.7]}]}, "near_atoms_in_HSE06_angstrom": {"start": {"H265": [0.43, -0.81, -0.49], "O196": [-1.31, 0.89, 0.4], "Si94": [1.6, -0.31, 0.25], "N82": [1.24, 0.31, 1.8], "Si125": [-0.92, 2.08, 1.48], "O209": [-0.92, -1.1, 2.36], "N28": [2.54, 0.82, -0.63], "Si106": [-2.5, 1.28, -0.66], "H83": [1.82, 1.11, 2.01], "N42": [0.34, 2.91, 0.71], "Si110": [0.04, 0.08, 3.0], "N33": [2.79, -1.6, 0.31], "Si144": [-0.32, 3.32, -0.84], "N64": [-2.75, 0.29, -2.05], "N25": [-1.9, 2.79, -1.23], "N45": [-0.8, 1.58, 3.13], "H89": [0.98, -2.96, -1.42], "N88": [1.83, -2.96, -1.97], "Si151": [3.18, -2.1, -1.32], "N67": [-3.89, 1.31, 0.39], "N32": [-2.28, 3.2, 1.5], "Si128": [4.1, 1.36, -0.05], "Si109": [4.08, -1.24, 1.41]}, "top, those over 0.1 Å from the start": {"H265": [0.0, 0.0, 0.0], "O196": [-1.25, 0.82, 0.34], "Si94": [1.68, -0.2, 0.32], "N82": [1.33, 0.36, 1.9], "H83": [1.69, 1.3, 2.01], "H89": [1.08, -3.22, -1.27]}, "end, those over 0.1 Å from the start": {"H265": [-0.61, 0.21, 0.12], "Si106": [-2.6, 1.31, -0.77], "H83": [1.75, 1.2, 1.97], "H89": [1.08, -3.19, -1.28]}}, "run_times": ["r²SCAN relaxation in our DFT code (264 atoms): 37 s on 16 vCPUs (AMD EPYC).", "r²SCAN single point with a search for lower states in our DFT code, 4 runs (264 atoms): 89 to 419 s each on 16 vCPUs (AMD EPYC, Intel Xeon).", "sketches of the reaction's routes from a model of springs: 3 s on 2 vCPUs (Intel Xeon).", "searches for saddles and their ends with a learned potential, and not DFT (264 atoms): 79 s on one shared H100.", "r²SCAN single point in our DFT code, 4 runs (264 atoms): 66 to 243 s each on 16 vCPUs (AMD EPYC, Intel Xeon).", "r²SCAN relaxation of a reaction's end in our DFT code, 4 runs (264 atoms): 230 to 584 s each on 16 vCPUs (AMD EPYC, AMD EPYC 9755, Intel Xeon 6975P-C).", "r²SCAN elastic band in our DFT code (264 atoms): 3,146 s on 16 vCPUs (Intel Xeon).", "HSE06 relaxation in our DFT code (264 atoms): 22 s on one H200.", "HSE06 single point with a search for lower states in our DFT code (264 atoms): 29 s on one H200.", "HSE06 relaxation of a reaction's end in our DFT code, 2 runs (264 atoms): 452 to 487 s each on 16 vCPUs (AMD EPYC).", "HSE06 elastic band in our DFT code (264 atoms): 224 s on one H100.", "HSE06 single point with a search for lower states in our DFT code, 3 runs (264 atoms): 31 to 51 s each on one H100.", "HISS single point with a search for lower states in our DFT code, 3 runs (264 atoms): 42 to 64 s each on one H100.", "HISS single point with a search for lower states in our DFT code (264 atoms): 62 s on one H200.", "r²SCAN displacements of hydrogen in our DFT code, 3 runs (264 atoms): 290 to 341 s each on 16 vCPUs (AMD EPYC, Intel Xeon)."]}